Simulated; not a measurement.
{"material": "Ta on InGaP₂(110)", "family": "semiconductors under one contact", "design": {"semiconductor": "InGaP2", "face": "(110)", "contact": "Ta"}, "name": "Ta on InGaP₂(110)", "semiconductor": "InGaP2", "semiconductor_face": "(110)", "contact": "Ta", "contact_structure": "bcc", "contact_space_group": "Im-3m", "spin": "none, so any magnetic order is left out", "terminating_element": null, "segregated_element": null, "method": "Periodic cells of alternating semiconductor and contact, each with two interfaces and its own orientation of the contact, which takes the strain. The learned potential PET-MAD chose each cell's endings and arrangement. Our DFT code then relaxed all but the semiconductor's middle in r²SCAN (PAW, 480 eV). A barrier joins r²SCAN's Fermi level to the bulk's HSE06 band edges through the electrostatic potential in that middle, with spin–orbit coupling in the valence edge. It and the interface energy are means of the cell's two interfaces. The interface energy is against the bulk semiconductor and the strained contact, whose strain energy is the learned potential's, at the chemical potentials given, which are in the middle of any range that is left free, and against the pure element for any added atoms. That with no reservoir has each cell at the potentials that favour it least, of those that the two crystals allow with the difference between the two mixed elements held as given. A relaxation has settled once its forces are under 0.12 eV/Å and the next step promises under 0.03 eV, or once they are under 0.35 eV/Å and two steps have gained under 0.03 eV.", "check_against_measurements": {"summary": "The calculated electron barriers were compared with 84 published values, for cleanly laid metals and a few silicides on 16 semiconductors, and their difference between two semiconductors under one contact was 0.42 eV off (root mean square), or 0.38 eV without two partly finished cases. Diamond, SiC, GaN and ZnO were then set aside, as their barriers had been 0.6 to 1.2 eV off in separate checks of changing the contact, and on the other eleven it was 0.30 eV off, against 0.58 eV for predicting none, with barriers that were 0.16 eV too low on average, and nearly 0.4 eV on ZnS, ZnTe and CdTe. The difference between two contacts on one III–V crystal was worse than predicting none, and so was that between two nitrides or other such compounds on Si or Ge. On Ge, counting a later comparison, six of the seven contacts that were calculated under 0.35 eV measure 0.49 to 0.60. The ordered alloys, InAs, GaSb, AlSb, AlP, BP, BAs, BeTe, CdSe, the polar faces of CdS, compound contacts on any of these but Si and Ge, hole barriers, interface energies and the effect of changing the face are unchecked.", "properties": {"electron barrier": {"bar": "missed, with an error in a change of 0.42 eV, against a bar of 0.40 and 1.50 for predicting no change, once two partly finished cases are counted", "least_change_taken_as_resolved": "0.45 eV"}}, "failed": {"a barrier's change between two contacts on one III–V crystal": "an error in a change of 0.22 eV, against a bar of 0.40 and 0.17 for predicting no change", "a barrier's change between two nitrides or other such compounds on Si or Ge": "an error in a change of 0.36 eV, against a bar of 0.40 and 0.26 for predicting no change"}}, "notes": ["every interface is clean and at 0 K; the search lets the outer 3 to 4 Å of each crystal mix, which for a reactive metal can take up most or all of the contact, as that may be only 11 Å thick", "the search is short and can miss the lowest arrangement, and the barriers have no image lowering or band bending", "the k-mesh is shifted to leave out the zone's centre, so states at a band's very edge aren't sampled; a negative barrier means that the Fermi level lies in the band, and its size is rough", "VASP supplied the band edges' small steps from the k-mesh to the true extrema, and the spin–orbit shift", "the two mixed elements' chemical potentials differ as the energies of formation of InP and GaP do, or as nearly as the contact allows", "InGaP₂ is an ordered crystal, which stands for the alloy with equal parts"], "caution": "Some of these results are doubtful; see the notes after them.", "electron_barrier_eV": 1.01, "hole_barrier_eV": 0.72, "hse06_band_gap_eV": 1.73, "interface_energy_J_per_m2": -0.52, "interface_energy_with_no_reservoir_J_per_m2": -0.36, "values_are": "means over the cells", "cells_without_a_result": 0, "barrier_standard_error_eV": 0.15, "barrier_standard_error_is": "from the difference between a cell's two interfaces", "chemical_potentials_against_the_elements_eV": {"In": -0.35, "Ga": -0.64, "P": -0.35, "Ta": 0.0}, "cells": [{"contact_face": "(100)", "contact_strains_percent": [5.6, -0.8], "area_angstrom2": 68.6, "formula": "Ga20In18P42Ta48", "electron_barrier_eV": 1.01, "hole_barrier_eV": 0.72, "interface_energy_J_per_m2": -0.52, "rough_electron_barriers_at_the_semiconductors_upper_and_lower_faces_from_the_field_in_its_middle_eV": [1.16, 0.86], "depth_of_the_deepest_atom_whose_bonding_differs_from_the_bulks_angstrom": 3.8, "k_mesh": [4, 4, 1], "largest_force_eV_per_angstrom": 0.088, "relaxation_settled": true, "thickest_mixed_layer_angstrom": 0.0, "contact_atoms": 48, "contact_atoms_over_3.6_angstrom_from_the_semiconductors": 24, "structure_from_the_learned_potential": {"lattice_angstrom": [[4.002, 5.714, 0.0], [-8.004, 5.714, 0.0], [-0.211, 4.978, 38.516]], "species": ["Ta", "Ta", "Ta", "Ta", "Ta", "Ta", "Ta", "Ta", "Ta", "Ta", "Ta", "Ta", "Ta", "Ta", "Ta", "Ta", "Ta", "Ta", "P", "P", "P", "P", "P", "Ga", "Ga", "P", "In", "In", "In", "P", "P", "P", "Ga", "Ga", "Ga", "In", "In", "In", "P", "P", "P", "Ga", "P", "Ga", "P", "Ga", "P", "P", "In", "P", "In", "P", "In", "Ga", "P", "Ga", "P", "Ga", "P", "P", "In", "P", "In", "P", "In", "Ga", "P", "Ga", "P", "Ga", "P", "P", "In", "P", "In", "P", "In", "Ga", "P", "Ga", "P", "Ga", "P", "P", "P", "P", "In", "In", "In", "Ga", "Ga", "Ga", "P", "P", "P", "P", "P", "P", "Ta", "Ta", "Ta", "Ta", "Ta", "Ta", "Ta", "Ta", "Ta", "Ta", "Ta", "Ta", "Ta", "Ta", "Ta", "Ta", "Ta", "Ta", "Ta", "Ta", "Ta", "Ta", "Ta", "Ta", "Ta", "Ta", "Ta", "Ta", "Ta", "Ta"], "cartesian_positions_angstrom": [[0.221, 8.532, -18.125], [-2.474, 10.419, -18.123], [0.897, 3.775, -18.12], [2.872, 6.606, -18.11], [-4.452, 7.584, -18.115], [-1.789, 5.654, -18.115], [-2.112, 8.063, -16.591], [-6.792, 7.077, -16.6], [-4.14, 5.173, -16.559], [0.553, 6.157, -16.55], [-1.467, 3.283, -16.54], [-4.76, 9.965, -16.458], [2.893, 6.695, -14.895], [-4.468, 7.518, -14.852], [-1.769, 5.659, -14.851], [0.869, 3.728, -14.84], [0.173, 8.551, -14.78], [-2.43, 10.444, -14.706], [-2.14, 7.986, -14.032], [-6.808, 7.099, -14.012], [-4.067, 5.234, -13.948], [0.575, 6.13, -13.93], [-1.417, 3.315, -13.868], [-4.881, 9.98, -13.683], [1.266, 7.769, -12.235], [-3.33, 10.206, -11.944], [-4.112, 7.723, -11.937], [0.652, 3.96, -11.942], [-4.724, 3.856, -11.701], [-2.081, 6.904, -10.175], [1.998, 6.977, -10.161], [-5.89, 7.199, -10.047], [-3.852, 11.554, -10.081], [-0.051, 5.589, -9.96], [-4.067, 5.596, -9.749], [-2.07, 8.458, -8.1], [-1.986, 2.812, -8.059], [-5.94, 8.64, -7.979], [-3.946, 10.204, -8.066], [-0.003, 4.389, -7.949], [-4.041, 4.267, -7.866], [-4.002, 5.714, -6.003], [-2.001, 7.021, -6.003], [4.002, 5.714, -6.003], [-6.003, 7.021, -6.003], [0.0, 5.714, -6.003], [2.001, 7.021, -6.003], [-4.002, 4.406, -4.002], [-2.001, 8.57, -4.002], [-4.002, 10.119, -4.002], [2.001, 2.857, -4.002], [0.0, 4.406, -4.002], [-2.001, 2.857, -4.002], [-4.002, 5.714, -2.001], [-2.001, 7.021, -2.001], [4.002, 5.714, -2.001], [-6.003, 7.021, -2.001], [0.0, 5.714, -2.001], [2.001, 7.021, -2.001], [-4.002, 4.406, 0.0], [-2.001, 8.57, 0.0], [-4.002, 10.119, 0.0], [2.001, 2.857, 0.0], [0.0, 4.406, 0.0], [-2.001, 2.857, 0.0], [-4.002, 5.714, 2.001], [-2.001, 7.021, 2.001], [4.002, 5.714, 2.001], [-6.003, 7.021, 2.001], [0.0, 5.714, 2.001], [2.001, 7.021, 2.001], [-4.002, 4.406, 4.002], [-2.001, 8.57, 4.002], [-4.002, 10.119, 4.002], [2.001, 2.857, 4.002], [0.0, 4.406, 4.002], [-2.001, 2.857, 4.002], [-4.002, 5.714, 6.003], [-2.001, 7.021, 6.003], [4.002, 5.714, 6.003], [-6.003, 7.021, 6.003], [0.0, 5.714, 6.003], [2.001, 7.021, 6.003], [-0.103, 4.335, 7.957], [-4.07, 10.141, 8.04], [-4.036, 4.538, 8.072], [-2.057, 8.534, 8.129], [-6.138, 8.414, 8.198], [-2.226, 2.704, 8.196], [-3.031, 6.347, 9.485], [-7.185, 6.119, 9.496], [0.653, 5.975, 9.495], [-1.356, 5.854, 11.31], [3.312, 6.839, 11.317], [1.332, 3.98, 11.351], [0.668, 8.749, 11.374], [-4.012, 7.769, 11.34], [-1.989, 10.632, 11.326], [-1.004, 3.486, 12.236], [0.989, 6.358, 12.22], [-1.654, 8.272, 12.244], [-6.336, 7.319, 12.256], [-4.344, 10.155, 12.24], [-3.683, 5.391, 12.264], [-1.339, 5.879, 13.972], [1.334, 3.972, 13.973], [3.346, 6.822, 13.976], [0.666, 8.73, 14.0], [-4.003, 7.781, 13.975], [-2.021, 10.645, 13.972], [-0.999, 3.499, 15.537], [-3.667, 5.405, 15.539], [-4.335, 10.167, 15.537], [0.999, 6.349, 15.541], [-1.674, 8.254, 15.537], [-6.342, 7.302, 15.542], [-4.001, 7.785, 17.162], [-1.332, 5.878, 17.167], [1.334, 3.975, 17.159], [-2.001, 10.638, 17.166], [0.668, 8.736, 17.167], [3.336, 6.831, 17.165], [-6.336, 7.31, 18.78], [-3.665, 5.402, 18.778], [-1.0, 3.5, 18.774], [-4.334, 10.166, 18.771], [-1.664, 8.263, 18.772], [1.003, 6.359, 18.781]]}, "structure_relaxed_in_r2scan": {"lattice_angstrom": [[4.002, 5.714, 0.0], [-8.004, 5.714, 0.0], [-0.247, 4.979, 38.428]], "species": ["Ta", "Ta", "Ta", "Ta", "Ta", "Ta", "Ta", "Ta", "Ta", "Ta", "Ta", "Ta", "Ta", "Ta", "Ta", "Ta", "Ta", "Ta", "P", "P", "P", "P", "P", "Ga", "Ga", "P", "In", "In", "In", "P", "P", "P", "Ga", "Ga", "Ga", "In", "In", "In", "P", "P", "P", "Ga", "P", "Ga", "P", "Ga", "P", "P", "In", "P", "In", "P", "In", "Ga", "P", "Ga", "P", "Ga", "P", "P", "In", "P", "In", "P", "In", "Ga", "P", "Ga", "P", "Ga", "P", "P", "In", "P", "In", "P", "In", "Ga", "P", "Ga", "P", "Ga", "P", "P", "P", "P", "In", "In", "In", "Ga", "Ga", "Ga", "P", "P", "P", "P", "P", "P", "Ta", "Ta", "Ta", "Ta", "Ta", "Ta", "Ta", "Ta", "Ta", "Ta", "Ta", "Ta", "Ta", "Ta", "Ta", "Ta", "Ta", "Ta", "Ta", "Ta", "Ta", "Ta", "Ta", "Ta", "Ta", "Ta", "Ta", "Ta", "Ta", "Ta"], "cartesian_positions_angstrom": [[0.241, 8.524, -18.114], [-2.46, 10.418, -18.092], [0.901, 3.777, -18.107], [2.886, 6.608, -18.097], [-4.435, 7.577, -18.102], [-1.766, 5.652, -18.107], [-2.098, 8.062, -16.62], [-6.778, 7.074, -16.614], [-4.126, 5.173, -16.573], [0.57, 6.153, -16.561], [-1.449, 3.286, -16.543], [-4.746, 9.953, -16.461], [2.903, 6.696, -14.922], [-4.459, 7.514, -14.861], [-1.758, 5.672, -14.878], [0.876, 3.736, -14.874], [0.186, 8.54, -14.845], [-2.426, 10.444, -14.783], [-2.135, 8.007, -14.058], [-6.801, 7.092, -14.004], [-4.062, 5.215, -13.956], [0.595, 6.13, -13.939], [-1.411, 3.311, -13.881], [-4.87, 9.986, -13.658], [1.254, 7.811, -12.248], [-3.359, 10.185, -11.902], [-4.116, 7.685, -11.935], [0.662, 3.932, -11.95], [-4.771, 3.832, -11.718], [-2.098, 6.879, -10.188], [1.967, 6.962, -10.175], [-5.921, 7.192, -10.055], [-3.892, 11.543, -10.068], [-0.074, 5.552, -9.969], [-4.093, 5.574, -9.74], [-2.087, 8.445, -8.117], [-1.999, 2.804, -8.074], [-5.947, 8.634, -7.987], [-3.954, 10.2, -8.05], [-0.016, 4.376, -7.933], [-4.056, 4.253, -7.842], [-4.002, 5.714, -6.003], [-2.001, 7.021, -6.003], [4.002, 5.714, -6.003], [-6.003, 7.021, -6.003], [0.0, 5.714, -6.003], [2.001, 7.021, -6.003], [-4.002, 4.406, -4.002], [-2.001, 8.57, -4.002], [-4.002, 10.119, -4.002], [2.001, 2.857, -4.002], [0.0, 4.406, -4.002], [-2.001, 2.857, -4.002], [-4.002, 5.714, -2.001], [-2.001, 7.021, -2.001], [4.002, 5.714, -2.001], [-6.003, 7.021, -2.001], [0.0, 5.714, -2.001], [2.001, 7.021, -2.001], [-4.002, 4.406, 0.0], [-2.001, 8.57, 0.0], [-4.002, 10.119, 0.0], [2.001, 2.857, 0.0], [0.0, 4.406, 0.0], [-2.001, 2.857, 0.0], [-4.002, 5.714, 2.001], [-2.001, 7.021, 2.001], [4.002, 5.714, 2.001], [-6.003, 7.021, 2.001], [0.0, 5.714, 2.001], [2.001, 7.021, 2.001], [-4.002, 4.406, 4.002], [-2.001, 8.57, 4.002], [-4.002, 10.119, 4.002], [2.001, 2.857, 4.002], [0.0, 4.406, 4.002], [-2.001, 2.857, 4.002], [-4.002, 5.714, 6.003], [-2.001, 7.021, 6.003], [4.002, 5.714, 6.003], [-6.003, 7.021, 6.003], [0.0, 5.714, 6.003], [2.001, 7.021, 6.003], [-0.091, 4.358, 7.987], [-4.061, 10.148, 8.051], [-4.02, 4.547, 8.092], [-2.054, 8.53, 8.143], [-6.138, 8.434, 8.188], [-2.192, 2.73, 8.199], [-3.018, 6.351, 9.507], [-7.177, 6.145, 9.503], [0.719, 6.048, 9.489], [-1.37, 5.847, 11.307], [3.274, 6.83, 11.301], [1.309, 3.971, 11.329], [0.643, 8.735, 11.354], [-4.031, 7.768, 11.327], [-2.0, 10.622, 11.307], [-1.028, 3.477, 12.244], [0.962, 6.35, 12.249], [-1.679, 8.258, 12.262], [-6.356, 7.314, 12.272], [-4.357, 10.145, 12.27], [-3.702, 5.388, 12.294], [-1.364, 5.866, 13.969], [1.312, 3.964, 13.973], [3.329, 6.834, 13.962], [0.648, 8.724, 14.001], [-4.028, 7.769, 13.973], [-2.042, 10.634, 13.962], [-1.014, 3.492, 15.504], [-3.691, 5.397, 15.522], [-4.353, 10.153, 15.51], [0.98, 6.336, 15.507], [-1.697, 8.251, 15.518], [-6.361, 7.302, 15.517], [-4.016, 7.781, 17.13], [-1.345, 5.866, 17.129], [1.294, 3.968, 17.117], [-2.027, 10.628, 17.14], [0.652, 8.721, 17.128], [3.32, 6.831, 17.13], [-6.36, 7.31, 18.718], [-3.68, 5.395, 18.702], [-1.027, 3.485, 18.744], [-4.356, 10.158, 18.702], [-1.687, 8.258, 18.709], [0.993, 6.358, 18.74]]}}], "notes_on_the_results": {"notes": ["in cell 1 the two interfaces together are rich in the semiconductor's anions, as the search could choose among a face's endings and add atoms; a real contact with fewer to draw on could have another barrier", "a negative interface energy may mean that the two crystals gain by reacting, or may come from where a free chemical potential was put in its range. The barrier is that of the arrangements found, and another search could give a different one", "the search could add or remove atoms at the chemical potentials given, as if from a reservoir, and the interface energy includes what that gained; had the two crystals been their only source, with pure elements left over or the alloy's proportions shifted, the same cells would give −0.36 J/m², or less if those elements reacted in turn"]}, "run_times": ["structure search with the learned potential PET-MAD, 2 runs (85 to 128 atoms): 460 to 610 s each on 16 vCPUs (AMD EPYC).", "r²SCAN relaxation in our DFT code (128 atoms): 209 s on 16 vCPUs (AMD EPYC).", "r²SCAN single point in our DFT code (128 atoms): 956 s on 16 vCPUs (AMD EPYC)."]}